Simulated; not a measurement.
{"formula": "FrNbO3", "space_group": "P-1", "property": "electric field gradients and quadrupole couplings", "method": {"name": "r²SCAN", "program": "dft", "known_error": "In our tests on 74 crystals, 83 quadrupole couplings of various elements lay typically 10% from the measured ones, and within 25% four times in five, though small ones can be far off."}, "notes": ["The gradients are for atoms at rest. Vzz is the tensor's principal value of largest size. A coupling is the size of eQVzz/h, for the isotope's tabulated quadrupole moment Q (Stone, IAEA, INDC(NDS)-0833, 2021). A site's number counts its element's sites in the structure's order.", "We haven't compared a gradient at Fr1, Fr2 and Fr3 with measurement, so the known error doesn't cover it.", "The values leave out spin–orbit coupling.", "The remaining notes are on the crystal's structure and ground state.", "Nearly all the compounds of Fr from which the hull is built are copies of like elements' compounds, so a missing competing phase is likelier than usual.", "In a wide-gap oxide of Ti, V, Nb, Ta, Mo or W, the gap in r²SCAN is typically 0 to 15% below the measured edge of absorption, by our tests."], "caution": "Some of these results are doubtful; see the notes after them.", "structure": {"cell": {"a": 5.142, "b": 9.116, "c": 9.396, "alpha": 114.77, "beta": 93.38, "gamma": 93.83}, "sites": [["Fr", "1a", 0, 0, 0], ["Fr", "1b", 0, 0, 0.5], ["Fr", "2i", 0.4184, 0.7125, 0.1066], ["Nb", "2i", 0.0274, 0.5032, 0.3191], ["Nb", "2i", 0.4949, 0.7034, 0.634], ["O", "2i", 0.0937, 0.4173, 0.8135], ["O", "2i", 0.2098, 0.7088, 0.7568], ["O", "2i", 0.2388, 0.4307, 0.5116], ["O", "2i", 0.2769, 0.6948, 0.4514], ["O", "2i", 0.2972, 0.3723, 0.218], ["O", "2i", 0.3749, 0.0881, 0.2883]], "relaxed_in": "r²SCAN", "starting_structure": "a guess, made by putting other elements into another crystal's structure, with its cell estimated from like compounds, by learned potentials and a fit to DFT's volumes"}, "values": {"sites": {"Fr1": {"Vzz_1e21_V_per_m2": -50.4, "asymmetry": 0.82}, "Fr2": {"Vzz_1e21_V_per_m2": 37.6, "asymmetry": 0.51}, "Fr3": {"Vzz_1e21_V_per_m2": -7.15, "asymmetry": 0.63}, "Nb1": {"Vzz_1e21_V_per_m2": 5.33, "asymmetry": 0.21, "Vzz_axis": "at 25° to its shortest bond (to O)", "isotope": "93Nb", "quadrupole_coupling_size_MHz": 41.2, "highest_NQR_line_MHz": 6.84}, "Nb2": {"Vzz_1e21_V_per_m2": 7.09, "asymmetry": 0.17, "Vzz_axis": "towards a neighbouring O", "isotope": "93Nb", "quadrupole_coupling_size_MHz": 54.9, "highest_NQR_line_MHz": 9.13}, "O1": {"Vzz_1e21_V_per_m2": -2.5, "asymmetry": 0.27, "isotope": "17O", "quadrupole_coupling_size_MHz": 1.55, "highest_NQR_line_MHz": 0.459}, "O2": {"Vzz_1e21_V_per_m2": -1.34, "asymmetry": 0.93, "isotope": "17O", "quadrupole_coupling_size_MHz": 0.828, "highest_NQR_line_MHz": 0.222}, "O3": {"Vzz_1e21_V_per_m2": 3.18, "asymmetry": 0.42, "isotope": "17O", "quadrupole_coupling_size_MHz": 1.97, "highest_NQR_line_MHz": 0.572}, "O4": {"Vzz_1e21_V_per_m2": 1.31, "asymmetry": 0.81, "isotope": "17O", "quadrupole_coupling_size_MHz": 0.812, "highest_NQR_line_MHz": 0.221}, "O5": {"Vzz_1e21_V_per_m2": 1.4, "asymmetry": 0.47, "isotope": "17O", "quadrupole_coupling_size_MHz": 0.87, "highest_NQR_line_MHz": 0.251}, "O6": {"Vzz_1e21_V_per_m2": -1.85, "asymmetry": 0.25, "isotope": "17O", "quadrupole_coupling_size_MHz": 1.15, "highest_NQR_line_MHz": 0.34}}}, "ground_state": {"method": "r²SCAN", "program": "dft", "energy_above_hull_meV_per_atom": 0, "magnetic_order": "none"}, "notes_on_the_results": {"notes": ["By Löwdin's projections, Nb1's d orbitals hold 3.11 electrons, and dxy + dx²−y² − (dxz + dyz)/2 − dz² is −0.09, with z along the axis of Vzz; Nb2's d orbitals hold 3.10 electrons, and dxy + dx²−y² − (dxz + dyz)/2 − dz² is −0.13, with z along the axis of Vzz. These counts move charge from anions to cations, so they compare only between sites with like neighbours, and to about 0.03 electron. A positive imbalance makes Vzz more positive, but uneven p orbitals, which aren't counted, often outweigh it.", "Where the asymmetry is near 1, Vzz's sign and axis say little."]}, "run_times": {"this_property": ["r²SCAN single point with electric field gradients (20 atoms, 112 k-points): 35 s on 16 vCPUs (Intel Xeon).", "r²SCAN single point (20 atoms, 112 k-points): 49 s on 16 vCPUs (Intel Xeon).", "Together these used 22 vCPU-minutes."]}}